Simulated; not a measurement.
{"formula": "C14H13N3OS", "space_group": "P-1", "property": "effective masses", "method": {"name": "r²SCAN+rVV10 without spin–orbit coupling or phonons, as the bare bands' conductivity masses, averaged over each edge's carriers at 300 K", "program": "The DFT code and BoltzTraP2 26.3.1"}, "notes": ["A carrier's mass is the harmonic mean over directions.", "The distance to the next band is the least at one k-point, among the states within 0.1 eV of the edge.", "A density-of-states mass gives the effective density of states at 300 K, and can lie under the conductivity mass where a band isn't parabolic.", "Values are capped at 50 mₑ. A heavier mass is only rough, and the interpolation's noise can make it far too light.", "Coordinates of k are in the reciprocal axes of the conventional cell.", "The remaining notes are on the crystal's structure and ground state.", "In a crystal of molecules, the gap in r²SCAN+rVV10 was typically 35 to 45% narrower than by G₀W₀ in our tests."], "caution": "Some of these results are doubtful; see the notes after them.", "values": {"electron_mass_mₑ": 3.3, "electron_masses_by_direction_mₑ": {"at 18° from [101]": 1.8, "at 17° from [011]": 4.4, "at 10° from [11−1]": 8.7}, "electron_density_of_states_mass_mₑ": 4.2, "effective_density_of_conduction_states_at_300_K_per_cm3": 2.1e+20, "conduction_bottom_at": "Γ", "distance_to_the_next_conduction_band_eV": 0.29, "hole_mass_mₑ": 31, "hole_masses_by_direction_mₑ": {"at 8° from b": 13, "at 14° from the normal to the ab plane": "over 50", "at 12° from a": "over 50"}, "hole_density_of_states_mass_mₑ": 14, "effective_density_of_valence_states_at_300_K_per_cm3": 1.3e+21, "valence_top_at": "near k = (0.38, −0.52, 0.3)", "distance_to_the_next_valence_band_eV": 0.17}, "structure": {"cell": {"a": 8.356, "b": 8.587, "c": 8.692, "alpha": 94.42, "beta": 92.86, "gamma": 93.15}, "sites": [["C", "2i", 0.0259, 0.2019, 0.1524], ["C", "2i", 0.0283, 0.4999, 0.3022], ["C", "2i", 0.0748, 0.5397, 0.8267], ["C", "2i", 0.0771, 0.6895, 0.9025], ["C", "2i", 0.1278, 0.2415, 0.2819], ["C", "2i", 0.13, 0.3908, 0.3569], ["C", "2i", 0.1627, 0.0509, 0.6312], ["C", "2i", 0.1752, 0.7367, 0.0471], ["C", "2i", 0.2246, 0.0981, 0.7792], ["C", "2i", 0.3606, 0.0296, 0.834], ["C", "2i", 0.3608, 0.8799, 0.5904], ["C", "2i", 0.3943, 0.6519, 0.2174], ["C", "2i", 0.4294, 0.9175, 0.7393], ["C", "2i", 0.4364, 0.7624, 0.4834], ["H", "2i", 0.0249, 0.0857, 0.0947], ["H", "2i", 0.0308, 0.6168, 0.3593], ["H", "2i", 0.0542, 0.099, 0.5856], ["H", "2i", 0.1502, 0.4523, 0.8697], ["H", "2i", 0.1653, 0.1836, 0.8504], ["H", "2i", 0.2034, 0.1539, 0.3249], ["H", "2i", 0.2108, 0.4222, 0.4576], ["H", "2i", 0.2657, 0.8237, 0.3127], ["H", "2i", 0.3454, 0.5757, -0.0073], ["H", "2i", 0.4116, 0.0648, 0.9493], ["H", "2i", 0.4335, 0.6479, 0.5315], ["H", "2i", 0.4361, 0.2039, 0.5254], ["H", "2i", 0.465, 0.14, 0.2223], ["O", "2i", 0.1389, 0.846, 0.1362], ["N", "2i", 0.2298, 0.9451, 0.5373], ["N", "2i", 0.3054, 0.65, 0.0784], ["N", "2i", 0.3556, 0.7504, 0.3323], ["S", "2i", 0.4574, 0.4715, 0.7659]], "relaxed_in": "r²SCAN+rVV10", "starting_structure": "a measured one from the Crystallography Open Database"}, "ground_state": {"method": "r²SCAN+rVV10", "program": "dft", "energy_above_hull_meV_per_atom": 191, "magnetic_order": "none"}, "notes_on_the_results": {"notes": ["Holes, whose edge lies at a point near k = (0.38, −0.52, 0.3): 13.1 mₑ at 8° from b, 70 at 14° from the normal to the ab plane and 170 at 12° from a, with a harmonic mean of 31.0. Their density-of-states mass, with all bands and valleys, is 13.6 mₑ. At the edge's own wavevector, the next band lies 0.27 eV lower. Among the states within 0.1 eV of the edge, that vertical distance falls to about 0.17 eV.", "HSE06 puts the valence top at zone-boundary point k = (0.5, −0.5, 0.5), so the holes' masses may differ from these.", "The remaining notes are on the crystal's structure and ground state.", "Its volume ends 7% smaller than in the measured structure from which it began. The calculation leaves out thermal and zero-point expansion."], "on_the_method": {"known_error": "We have no test on crystals of molecules or on bands as narrow as its electrons' and holes', whose masses depend strongly on the functional, and whose real carriers often hop as small polarons."}}, "run_times": {"this_property": ["r²SCAN+rVV10 single point with band energies, 6 runs (64 atoms, 16 k-points): from 7 s (bands at 1 k-point) to 90 s (bands at 320 k-points) on 16 vCPUs, summing to 5.4 min.", "BoltzTraP2, band interpolation and Boltzmann transport (64 atoms, 6 bands, 521 irreducible k-points): 3 s on 4 vCPUs (AMD EPYC).", "Together these used 87 vCPU-minutes."]}}